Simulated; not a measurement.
{"formula": "Ni2VSn", "space_group": "C2/m", "property": "relaxed structure and ground state", "method": {"name": "r²SCAN", "program": "dft", "spin_orbit_shift_from": {"band gap": "r²SCAN+SOC", "formation energy": "r²SCAN+SOC"}, "in_general": "The crystal is relaxed with density functional theory in a plane-wave PAW code, using r²SCAN, a meta-GGA functional, with spin. DFT starts from a learned potential's guess (PET-MAD or PET-OMat) where that lies near the starting structure, and from the starting structure too where the guess goes far. A few collinear magnetic orders are tried wherever a moment survives, and the relaxation keeps the starting symmetry unless such an order lowers it. All this is at 0 K, for perfectly ordered crystals, without zero-point energy, spin–orbit coupling, a Hubbard U or long-range dispersion forces.", "caveats": ["Grey tin, the reference for Sn, really lies about 0.02 eV per atom below white tin, the metal (Mehl et al., arXiv:2010.07168), and r²SCAN makes that 0.13. So a metal's formation energy can be about 0.1 eV too high for each Sn atom, as our fit to measured intermetallics also finds, with a wide scatter. That changes its energy above competing phases only as far as elemental Sn is one of those competing phases.", "In our tests r²SCAN made most magnetic metals' net moments too large, a few by over half. A weak moment can be several times too large, and even a large one may not be real."]}, "notes": ["Grey tin, the reference for Sn, really lies about 0.02 eV per atom below white tin, the metal (Mehl et al., arXiv:2010.07168), and r²SCAN makes that 0.13. So a metal's formation energy can be about 0.1 eV too high for each Sn atom, as our fit to measured intermetallics also finds, with a wide scatter. That changes its energy above competing phases only as far as elemental Sn is one of those competing phases.", "In our tests r²SCAN made most magnetic metals' net moments too large, a few by over half. A weak moment can be several times too large, and even a large one may not be real."], "values": {"volume_Å3_per_atom": 13.62, "density_g_per_cm3": 8.75, "formation_energy_eV_per_atom": -0.133, "cohesive_energy_eV_per_atom": 4.44, "band_gap_eV": 0.0, "formation_energy_with_spin_orbit_eV_per_atom": -0.131, "band_gap_with_spin_orbit_eV": 0.0, "magnetic_order": "antiferromagnetic", "net_spin_moment_μB_per_formula_unit": 0.0, "largest_atomic_spin_moment_μB": 1.59}, "structure": {"cell": {"a": 7.549, "b": 4.15, "c": 7.574, "beta": 113.26}, "sites": [["Ni", "4i", 0.1223, 0, 0.3716], ["Ni", "4i", 0.3746, 0, 0.1252], ["V", "4i", 0.2513, 0, 0.7503], ["Sn", "2a", 0, 0, 0], ["Sn", "2d", 0, 0.5, 0.5]], "relaxed_in": "r²SCAN", "starting_structure": "a measured one from the Crystallography Open Database", "before_relaxation": {"space_group": "Fm-3m", "cell": {"a": 6.035}, "sites": [["Ni", "8c", 0.25, 0.25, 0.25], ["V", "4a", 0, 0, 0], ["Sn", "4b", 0.5, 0.5, 0.5]]}}, "measured": ["Measured at an unlisted temperature, in space group Fm-3m: a = 6.035 Å (Dopovidi Akademii Nauk Ukrains'koi RSR, page 1606, 1963; COD 1522212). The relaxed volume is 0.8% smaller. The relaxed crystal is less symmetric than the measured one: its cell's shape differs by strains of up to 4.8%, and its atoms are displaced by up to 0.03 Å. The measured crystal has half as many atoms in its primitive cell."], "notes_on_the_results": {"notes": ["Relaxed Ni₂VSn: space group C2/m, which is within 0.1 Å of space group I4/mmm, 8 atoms in the primitive cell, 13.62 Å³ per atom, 8.75 g/cm³", "The crystal began in space group Fm-3m with 4 atoms in the primitive cell, and lost some of that symmetry.", "Neighbours: Ni1 has 4 Sn (1 at 2.59, 2 at 2.61 and 1 at 2.62 Å), 4 V (3 at 2.60 and 1 at 2.64 Å) and 4 Ni (2 at 2.92 and 2 at 2.97 Å). Ni2 has 4 V (1 at 2.60, 2 at 2.61 and 1 at 2.62 Å), 4 Sn (1 at 2.60 and 3 at 2.61 Å) and 4 Ni (2 at 2.92 and 2 at 2.94 Å). V has 8 Ni at 2.60 to 2.64 Å and 6 Sn at 2.93 to 3.16 Å. Sn1 has 8 Ni (2 at 2.59, 2 at 2.60 and 4 at 2.61 Å) and 6 V (4 at 2.93 and 2 at 3.16 Å). Sn2 has 8 Ni (6 at 2.61 and 2 at 2.62 Å) and 6 V (4 at 2.94 and 2 at 3.15 Å).", "Formation energy: −0.133 eV per atom, from ferromagnetic fcc Ni (space group Fm-3m), bcc V (space group Im-3m) and grey Sn (space group Fd-3m).", "Magnetism: antiferromagnetic, with no net moment. Spins are parallel out to 4.15 Å, and opposed in all of the V–V pairs at 4.17 Å and in 3/4 at 4.31 Å. The moments within atomic spheres, whose radii are about 0.4 of each atom's shortest bond and so grow with it, are Ni1 ±0.07, V ±1.59 μB.", "This is the lowest state found from eight collinear starts. On the structure relaxed from parallel spins, rougher runs with fewer k-points give the states these energies in meV per V, by the share of V–V pairs that are opposed: this order (7/12 at 4.26 Å and half at 6.02 Å), −32; half at 4.26 Å and 2/3 at 6.02 Å, −31; half at 4.26 Å and all at 6.02 Å, −27; 1/3 at 4.26 Å and 1/3 at 6.02 Å, −25; parallel, 0. With each relaxed and with the full k-points, this state lies 52 meV per V below parallel spins. The list leaves out further states, from −23 up.", "Band gap (r²SCAN): none, so it is a metal. The density of states at the Fermi level, averaged over about 0.1 eV, is 0.61 per eV per atom.", "In r²SCAN it is a metal with spin–orbit coupling and without it. The coupling hardly changes the density of states at the Fermi level.", "Spin moments in μB with the coupling (and without it, on the same k-mesh), given without their signs, and started from the ground state's own along c: V 1.59 (1.60). Orbital moments aren't counted.", "In r²SCAN the coupling raises the formation energy by 0.002 eV per atom, to −0.131."]}, "run_times": {"this_calculation": ["r²SCAN single point, 8 runs: from 4 s (4 atoms, 8×8×8 k-mesh, light settings) to 28 s (16 atoms, 128 k-points, spin-polarised, light settings) on 4 vCPUs (AMD EPYC), summing to 1.9 min.", "r²SCAN single point, 4 runs (spin-polarised): from 14 s (16 atoms, 128 k-points, light settings) to 65 s (16 atoms, 1,024 k-points) on 16 vCPUs, summing to 1.9 min.", "r²SCAN relaxation (4 atoms, 9×9×9 k-mesh, spin-polarised, 4 steps): 9 s on 4 vCPUs (AMD EPYC).", "r²SCAN relaxation, 3 runs (spin-polarised): from 11 s (4 atoms, 16×16×16 k-mesh, 4 steps) to 46 s (16 atoms, 200 k-points, 7 steps) on 16 vCPUs, summing to 68 s.", "r²SCAN single point with band energies (16 atoms, 1,024 k-points, bands at 282 k-points, spin-polarised): 77 s on 16 vCPUs (AMD EPYC).", "r²SCAN single point with density of states (16 atoms, 80 k-points, 640-point k-mesh for the density of states, spin-polarised): 68 s on 16 vCPUs (Intel Xeon).", "r²SCAN+SOC single point with density of states (16 atoms, 80 k-points, 640-point k-mesh for the density of states): 22 min on 16 vCPUs (AMD EPYC).", "Together these used 7.4 vCPU-hours."]}}